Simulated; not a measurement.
{"formula": "K2NaLiO2", "space_group": "Ibam", "property": "band gap", "method": {"name": "HSE06, without phonons or spin–orbit coupling, but for the values that name the coupling", "program": "dft", "known_error": "In our tests on four oxides of alkali or alkaline-earth metals to which it gave over 4 eV, HSE06 was 1.0 to 1.7 eV narrower than the measured band gap."}, "notes": ["Coordinates of k are in the reciprocal axes of the conventional cell.", "In hindsight, the tests on four oxides probably overstate HSE06's error by about a fifth, since for Li₂O and CaO they set its indirect gap against a measured one that is probably direct. With its direct gaps for those two, HSE06 is about 0.8 to 1.35 eV too narrow."], "structure": {"cell": {"a": 5.483, "b": 12.019, "c": 5.309}, "sites": [["K", "8j", 0.2264, 0.3233, 0], ["Na", "4a", 0, 0, 0.25], ["Li", "4b", 0.5, 0, 0.25], ["O", "8j", 0.2202, 0.5926, 0]], "relaxed_in": "r²SCAN", "starting_structure": "a calculated one from the Alexandria database"}, "values": {"band_gap_eV": 4.27, "gap_type": "indirect", "valence_top_at": "zone-boundary point k = (0, 1, 0)", "conduction_bottom_at": "Γ", "least_direct_gap_eV": 4.35, "least_direct_gap_at": "Γ", "band_gap_with_spin_orbit_eV": 4.27}, "ground_state": {"method": "r²SCAN", "program": "dft", "energy_above_hull_meV_per_atom": 32, "band_gap_eV": 3.44, "magnetic_order": "none"}, "notes_on_the_results": {"notes": ["Spin–orbit coupling doesn't change the gap in r²SCAN on this structure, and so is taken not to change HSE06's."]}, "run_times": {"this_property": ["HSE06 single point with band energies (12 atoms, 32 k-points, bands at 4 k-points): 11 s on 16 vCPUs (Intel Xeon).", "r²SCAN+SOC single point with band energies (12 atoms, 72 k-points, with a search for the band edges over many further k-points): 12 s on 16 vCPUs (Intel Xeon).", "Together these used 6.1 vCPU-minutes.", "Of these, the runs added for a study of the band edges with spin–orbit coupling (methods run: r²SCAN+SOC) used 3.2 vCPU-minutes.", "A calculation may also rest on runs that weren't added for it."]}}